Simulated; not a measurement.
{"formula": "MnPd5Au6", "space_group": "Cmmm", "property": "plasma frequency and Fermi velocity", "method": {"name": "r²SCAN", "program": "The DFT code and BoltzTraP2 26.3.1", "known_error": "In our tests on 28 metals, its plasma frequencies missed the measured ones by 13% in the median and were mostly too high, most of all in the magnets Fe and FeSn, at 1.7 and 2.6 times the measured."}, "notes": ["BoltzTraP2 interpolated the bands from 3292 irreducible k-points. The sums over the Fermi surface are at 300 K, without spin–orbit coupling. The plasma frequency is Drude's, unscreened. All electrons are taken to have one mean free path λ, which isn't calculated. Correlations that make electrons heavier are left out.", "These are the figures of the magnetic order that is given, and can change much with that order.", "The remaining notes are on the crystal's structure and ground state.", "r²SCAN can give a metal moments that are too large, or that the real one lacks, and can choose the wrong order."], "caution": "The crystal's structure or ground state is in some doubt; see the notes after the results.", "structure": {"cell": {"a": 4.044, "b": 12.093, "c": 7.931}, "sites": [["Mn", "2a", 0, 0, 0], ["Pd", "2d", 0, 0, 0.5], ["Pd", "4i", 0, 0.3374, 0], ["Pd", "4j", 0, 0.3337, 0.5], ["Au", "4l", 0, 0.5, 0.2502], ["Au", "8n", 0, 0.1668, 0.2491]], "relaxed_in": "r²SCAN", "starting_structure": "a calculated one from the Alexandria database"}, "values": {"plasma_frequency_eV": 5.62, "rms_fermi_velocity_1e5_m_per_s": 7.05, "resistivity_times_mean_free_path_1e-16_ohm_m2": 12.1, "lowest_plasma_frequency_eV": 4.99, "highest_plasma_frequency_eV": 5.95, "resistivity_times_mean_free_path_along_best_axis_1e-16_ohm_m2": 10.8, "resistivity_times_mean_free_path_along_worst_axis_1e-16_ohm_m2": 15.5, "spin_polarisation_of_current_percent": 19}, "ground_state": {"method": "r²SCAN", "program": "dft", "energy_above_hull_meV_per_atom": 9, "magnetic_order": "ferromagnetic", "kind_of_order_is_decided_in_this_method": false}, "notes_on_the_results": {"notes": ["The plasma frequency is 5.95 eV along a, 5.86 along b and 4.99 along c, with a root mean square of 5.62.", "The resistivity times λ is 10.8 × 10⁻¹⁶ Ω m² along b, 11.0 along a and 15.5 along c, with a harmonic mean of 12.1.", "The mean plasma frequency is 4.34 eV for the majority spin and 3.57 eV for the minority spin, which add in squares. In these sums the two spins have 0.18 and 0.21 states per eV and atom, with root-mean-square velocities of 7.99 and 6.11 × 10⁵ m/s. With one relaxation time, the current's spin polarisation is 19%, in favour of the majority spin.", "The remaining notes are on the crystal's structure and ground state.", "The magnetic order is undecided, since the lowest states are too close to rank with confidence."]}, "run_times": {"this_property": ["r²SCAN single point with band energies, 21 runs (12 atoms, 432 k-points, spin-polarised): from 26 s (bands at 81 k-points) to 2.5 min (bands at 320 k-points) on 16 vCPUs, summing to 16 min.", "BoltzTraP2, band interpolation and Boltzmann transport, 4 runs (12 atoms, 16 bands): from 21 s (81 irreducible k-points) to 26 s (201 irreducible k-points) on 4 vCPUs (AMD EPYC), summing to 94 s.", "BoltzTraP2, band interpolation and Boltzmann transport (12 atoms, 16 bands, 3,292 irreducible k-points): 53 s on 32 vCPUs (AMD EPYC).", "Together these used 4.9 vCPU-hours."]}}